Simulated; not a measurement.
{"material": "amorphous SiO₂/largely crystalline HfO₂ with an oxide layer of 75% U and 25% Be", "family": "dipole layers between amorphous silica and largely crystalline hafnia", "design": {"dopant": "Be", "codopant": "U", "share": 75}, "added_cations_1e14_per_cm2": {"Be": 1.81, "U": 5.44}, "method": "Learned potentials made this structure. NEP89 quenched the two films, and PET-MAD relaxed them, and then, with every mass set to 25 u, melted the middle of the stack at 5000 K, held it at 3200 K for 4.5 ps, cooled it to 1400 K in 9 ps and then to 100 K, and relaxed it. r²SCAN at 500 eV (PAW, Γ point, dipole correction) then relaxed it for up to 12 steps, towards 0.12 eV/Å. Atoms tagged 0 stayed where the potentials put them, and those tagged 2 moved as one body. The undoped stacks' and crystalline oxides' values were calculated beforehand in the DFT code, with the same PAW files. A threshold shift is the vacuum step of a blank, which is the same stack with a layer of HfO₂, less this stack's.", "check_against_measurements": "This method missed its check: for six elements, differences between mean shifts were 0.32 V off, where 0.25 was allowed and predicting no change gives 0.44. That supports a large change's direction, and not its size. The other quantities are unchecked. No measured shift was compared for Be. No measured shift was compared for U.", "limits": "There is no silicon channel, gate metal or fixed charge, and the layer was put at the interface by hand. The potentials have no explicit long-range electrostatics. PET-MAD's energies favour large dipoles more than r²SCAN's do, so it probably exaggerates differences between layers. The slab's free faces can set its gap. The melt's height is fixed by an assumed volume for each oxide, which the added thickness mostly repeats.", "note": "This is one small glass. Its step scatters from glass to glass by 0.6 to 1.2 V, depending on the layer, so only the mean of many is a prediction. A state's shares are as the DFT code divides it among the atoms, and another division would give other shares.", "zero_of_the_shifts": "The blank only adds HfO₂ to HfO₂, which should shift nothing, yet its vacuum step lies 0.26 ± 0.05 V from that of the stack with no layer, for an unknown cause. So the zero of these shifts is unsure by about that much, and those from the blank were mostly more negative than the measured ones. This layer's mean shift is negative from the blank and positive from the stack with no layer, so the calculation doesn't show which way it moves a threshold.", "threshold_shift_of_all_cells_V": {"mean": -0.044, "standard_error": 0.062, "cells": 123, "mean_from_the_stack_with_no_layer": 0.228}, "r2SCAN": {"vacuum_step_hafnia_less_silica_eV": -1.96, "slab_gap_eV": 1.336, "highest_filled_state_shares": {"O": 0.93, "Si": 0.04, "Hf": 0.0, "Be": 0.02, "U": 0.01}, "lowest_empty_state_shares": {"O": 0.1, "Si": 0.0, "Hf": 0.0, "Be": 0.0, "U": 0.9}, "threshold_shift_V": 0.984, "largest_force_left_eV_per_angstrom": 0.068, "dopants": {"Be": {"effective_coordination_number": 3.33, "oxygen_bond_angstrom": 1.585, "share_of_its_oxygens_on_Si": 0.6, "share_of_its_oxygens_on_Hf": 0.2}, "U": {"effective_coordination_number": 4.28, "oxygen_bond_angstrom": 2.01, "share_of_its_oxygens_on_Si": 0.11, "share_of_its_oxygens_on_Hf": 0.78}}, "Si_O_Si_bridges": 43, "oxygens_on_one_Si": 10, "O_O_bonds": 0}, "structure_from_the_learned_potentials": {"cell_angstrom": [10.5, 10.5, 30.0], "elements": "O O O O O O Si O Si Si Si O O O O O Si Si Si O O O O O O Si Si Si O O O Si O O O O Si O O O O Si O O O O Si Si O O Si Si O O Si O O O O O Si Si Si Si O O O Si O O O Si O O Hf O O Hf O Hf O O O Hf O Hf O O O O Hf O Hf Hf Hf Hf O O O O O O Hf O O O Hf O Hf O O O O Hf O O Hf Hf O O O Hf O O Hf O Hf O O O Hf Hf O O O Hf Hf O O O O Hf O O O O O O O O O O O O O Be U O U O O O U Be O O O O U O U U", "tags": "1011100110110100010100100110001000010111100100001000111100111110010101012111221222212211122121112112112221111211222212122112211221112212211122211111111111111111111111111111", "positions_angstrom": [[7.826, 2.679, 9.747], [5.072, 6.774, 6.533], [5.735, 5.794, 9.869], [7.651, 4.343, 11.644], [1.355, 8.131, 11.828], [7.881, 7.636, 6.196], [1.552, 8.604, 6.538], [5.867, 8.249, 10.891], [4.182, 5.373, 9.84], [4.148, 9.952, 6.371], [1.454, 0.063, 14.22], [1.484, 5.569, 12.332], [2.979, 3.093, 6.44], [7.364, 5.054, 17.518], [3.766, 5.393, 8.263], [9.77, 1.144, 8.628], [4.413, 2.364, 6.672], [8.162, 0.073, 11.656], [8.202, 1.289, 9.031], [3.926, 3.856, 10.342], [1.189, 4.68, 8.022], [5.832, 3.13, 6.364], [1.344, 0.05, 12.59], [2.469, 7.542, 7.403], [9.342, 5.638, 5.475], [1.85, 6.698, 11.235], [4.064, 4.844, 15.193], [9.357, 4.074, 5.921], [6.7, 7.83, 8.387], [0.802, 9.751, 7.402], [1.094, 6.666, 9.811], [0.252, 5.694, 8.883], [4.373, 0.968, 5.823], [9.897, 6.681, 7.883], [2.63, 5.498, 5.94], [8.042, 6.73, 10.377], [3.447, 0.871, 8.825], [10.155, 4.673, 17.254], [0.737, 9.92, 10.017], [6.358, 4.252, 20.13], [9.309, 5.816, 12.57], [7.42, 2.819, 6.644], [1.883, 1.278, 8.642], [5.027, 5.34, 13.99], [0.444, 3.66, 5.834], [4.423, 2.023, 8.26], [1.805, 4.212, 6.565], [0.62, 0.262, 8.641], [3.426, 2.6, 12.554], [3.784, 10.035, 7.963], [9.432, 7.019, 6.342], [6.34, 7.835, 6.81], [5.818, 2.444, 11.494], [9.805, 4.886, 9.97], [6.546, 7.221, 9.903], [0.688, 7.266, 14.518], [8.34, 2.939, 5.235], [7.462, 1.465, 7.577], [4.377, 6.409, 19.185], [3.79, 1.083, 10.418], [4.223, 2.493, 11.16], [8.768, 5.476, 11.072], [3.688, 2.024, 14.052], [3.541, 6.37, 6.988], [8.438, 3.956, 7.32], [7.831, 0.078, 10.031], [2.795, 9.296, 5.666], [7.371, 2.775, 11.286], [5.598, 9.187, 6.246], [2.32, 1.367, 14.604], [0.24, 7.899, 5.799], [0.594, 9.548, 11.58], [7.772, 3.037, 22.746], [9.098, 4.592, 21.087], [2.835, 6.476, 20.612], [9.248, 6.722, 18.716], [7.772, 10.038, 22.747], [3.933, 1.283, 23.244], [8.925, 3.144, 18.93], [1.268, 6.532, 24.339], [7.816, 1.285, 24.704], [10.3, 6.534, 22.945], [10.299, 3.034, 22.947], [10.1, 4.981, 19.431], [2.563, 4.783, 24.715], [1.268, 3.032, 24.339], [3.983, 9.971, 19.077], [8.069, 1.871, 16.121], [5.43, 0.085, 17.089], [7.815, 4.784, 24.702], [6.523, 3.032, 24.333], [6.574, 1.233, 19.98], [9.186, 4.783, 23.231], [2.625, 2.891, 20.582], [4.994, 8.256, 18.693], [7.758, 3.043, 20.601], [0.122, 1.283, 24.759], [1.075, 3.626, 19.58], [10.459, 3.724, 14.47], [5.376, 1.282, 24.765], [6.686, 7.045, 15.461], [10.458, 0.116, 14.818], [1.269, 10.032, 24.339], [0.121, 4.784, 24.761], [2.522, 6.536, 22.758], [5.278, 8.961, 13.773], [2.533, 7.658, 15.785], [2.41, 1.371, 18.791], [5.518, 4.654, 18.361], [10.298, 10.032, 22.948], [1.17, 1.298, 20.878], [7.333, 3.964, 14.685], [5.046, 10.032, 22.952], [6.522, 6.531, 24.332], [2.563, 1.286, 24.716], [5.375, 8.281, 24.764], [0.205, 8.201, 18.519], [9.186, 1.283, 23.232], [8.954, 1.242, 21.076], [2.521, 3.037, 22.756], [7.773, 6.536, 22.746], [8.141, 6.899, 16.948], [7.624, 9.83, 15.502], [2.563, 8.285, 24.713], [3.935, 8.282, 23.242], [8.957, 5.857, 15.313], [2.655, 10.176, 20.648], [5.375, 4.782, 24.764], [7.815, 8.284, 24.701], [0.982, 9.432, 19.933], [9.295, 10.44, 16.36], [5.932, 8.899, 15.656], [0.121, 8.281, 24.761], [5.046, 3.032, 22.952], [8.904, 0.103, 18.622], [6.523, 10.031, 24.334], [9.186, 8.282, 23.231], [4.591, 5.171, 16.67], [6.222, 8.83, 20.229], [3.522, 8.308, 21.06], [5.047, 6.532, 22.95], [3.933, 4.782, 23.243], [2.521, 10.039, 22.757], [3.454, 4.697, 21.155], [8.964, 8.681, 20.931], [4.236, 8.186, 16.71], [6.98, 7.163, 12.891], [2.652, 5.704, 15.074], [8.284, 1.669, 12.072], [3.394, 6.442, 10.789], [2.288, 9.314, 14.817], [1.622, 7.435, 17.456], [6.702, 8.14, 17.714], [10.359, 1.908, 17.096], [3.859, 3.246, 15.112], [5.674, 10.436, 13.382], [7.14, 5.603, 13.858], [6.886, 10.034, 12.461], [4.728, 1.411, 18.259], [4.969, 1.072, 14.034], [5.965, 2.756, 17.578], [9.475, 8.432, 16.847], [0.335, 1.159, 18.949], [6.152, 8.523, 12.38], [1.024, 6.469, 19.897], [3.826, 1.304, 21.132], [9.484, 9.667, 11.907], [4.07, 3.197, 19.067], [7.742, 10.089, 20.446], [0.627, 10.128, 17.609], [8.856, 3.452, 16.628], [0.387, 5.487, 14.17]]}, "structure_after_r2SCAN": {"cell_angstrom": [10.5, 10.5, 30.0], "elements": "O O O O O O Si O Si Si Si O O O O O Si Si Si O O O O O O Si Si Si O O O Si O O O O Si O O O O Si O O O O Si Si O O Si Si O O Si O O O O O Si Si Si Si O O O Si O O O Si O O Hf O O Hf O Hf O O O Hf O Hf O O O O Hf O Hf Hf Hf Hf O O O O O O Hf O O O Hf O Hf O O O O Hf O O Hf Hf O O O Hf O O Hf O Hf O O O Hf Hf O O O Hf Hf O O O O Hf O O O O O O O O O O O O O Be U O U O O O U Be O O O O U O U U", "tags": "1011100110110100010100100110001000010111100100001000111100111110010101012111221222212211122121112112112221111211222212122112211221112212211122211111111111111111111111111111", "positions_angstrom": [[7.855, 2.685, 9.752], [5.072, 6.774, 6.533], [5.774, 5.767, 9.844], [7.708, 4.337, 11.666], [1.402, 8.145, 11.814], [7.881, 7.636, 6.196], [1.552, 8.604, 6.538], [5.92, 8.196, 10.929], [4.216, 5.367, 9.823], [4.148, 9.952, 6.371], [1.557, 0.06, 14.21], [1.571, 5.595, 12.325], [2.979, 3.093, 6.44], [7.572, 4.967, 17.47], [3.766, 5.393, 8.263], [9.77, 1.144, 8.628], [4.413, 2.364, 6.672], [8.198, 0.077, 11.661], [8.202, 1.289, 9.031], [3.951, 3.86, 10.347], [1.189, 4.68, 8.022], [5.832, 3.13, 6.364], [1.409, 0.054, 12.587], [2.469, 7.542, 7.403], [9.342, 5.638, 5.475], [1.904, 6.728, 11.202], [4.196, 4.833, 15.197], [9.357, 4.074, 5.921], [6.7, 7.83, 8.387], [0.802, 9.751, 7.402], [1.093, 6.662, 9.818], [0.252, 5.694, 8.883], [4.373, 0.968, 5.823], [9.897, 6.681, 7.883], [2.63, 5.498, 5.94], [8.079, 6.709, 10.374], [3.447, 0.871, 8.825], [10.377, 4.7, 17.197], [0.757, 9.923, 10.017], [6.612, 4.261, 20.082], [9.424, 5.79, 12.55], [7.42, 2.819, 6.644], [1.883, 1.278, 8.642], [5.178, 5.33, 14.007], [0.444, 3.66, 5.834], [4.423, 2.023, 8.26], [1.805, 4.212, 6.565], [0.62, 0.262, 8.641], [3.492, 2.597, 12.562], [3.784, 10.035, 7.963], [9.432, 7.019, 6.342], [6.34, 7.835, 6.81], [5.853, 2.44, 11.478], [9.831, 4.855, 9.962], [6.579, 7.198, 9.897], [0.834, 7.267, 14.536], [8.34, 2.939, 5.235], [7.462, 1.465, 7.577], [4.583, 6.382, 19.18], [3.805, 1.084, 10.417], [4.256, 2.489, 11.15], [8.818, 5.462, 11.064], [3.769, 2.018, 14.054], [3.541, 6.37, 6.988], [8.438, 3.956, 7.32], [7.845, 0.082, 10.045], [2.795, 9.296, 5.666], [7.404, 2.773, 11.288], [5.598, 9.187, 6.246], [2.391, 1.38, 14.603], [0.24, 7.899, 5.799], [0.634, 9.562, 11.579], [8.008, 3.03, 22.74], [9.365, 4.573, 21.064], [3.048, 6.464, 20.608], [9.44, 6.677, 18.726], [8.008, 10.031, 22.74], [4.169, 1.276, 23.237], [9.145, 3.142, 18.885], [1.504, 6.526, 24.332], [8.052, 1.278, 24.697], [10.536, 6.528, 22.938], [10.535, 3.027, 22.94], [10.342, 4.953, 19.39], [2.799, 4.776, 24.708], [1.504, 3.026, 24.332], [4.196, 9.987, 19.114], [8.26, 1.845, 16.211], [5.757, -0.002, 17.236], [8.051, 4.778, 24.695], [6.759, 3.025, 24.327], [6.788, 1.264, 19.942], [9.422, 4.777, 23.224], [2.843, 2.903, 20.583], [5.182, 8.236, 18.704], [8.004, 3.066, 20.586], [0.358, 1.276, 24.753], [1.32, 3.593, 19.509], [10.534, 3.719, 14.526], [5.612, 1.275, 24.758], [6.868, 7.016, 15.474], [10.574, 0.08, 14.838], [1.505, 10.025, 24.333], [0.357, 4.777, 24.754], [2.758, 6.529, 22.751], [5.383, 8.906, 13.825], [2.686, 7.677, 15.772], [2.642, 1.358, 18.726], [5.694, 4.642, 18.344], [10.534, 10.026, 22.941], [1.406, 1.298, 20.851], [7.49, 3.944, 14.699], [5.282, 10.026, 22.945], [6.758, 6.525, 24.326], [2.799, 1.279, 24.709], [5.611, 8.275, 24.758], [0.359, 8.189, 18.551], [9.422, 1.276, 23.225], [9.165, 1.241, 21.072], [2.757, 3.03, 22.749], [8.009, 6.53, 22.74], [8.336, 6.85, 16.963], [7.768, 9.79, 15.505], [2.799, 8.278, 24.706], [4.171, 8.276, 23.235], [9.132, 5.861, 15.289], [2.854, 10.163, 20.674], [5.611, 4.776, 24.758], [8.051, 8.277, 24.694], [1.21, 9.445, 19.901], [9.414, 10.403, 16.366], [6.09, 8.848, 15.675], [0.357, 8.275, 24.754], [5.282, 3.026, 22.945], [9.126, 0.026, 18.616], [6.759, 10.025, 24.327], [9.422, 8.276, 23.224], [4.765, 5.154, 16.662], [6.45, 8.897, 20.206], [3.752, 8.294, 21.032], [5.283, 6.525, 22.943], [4.169, 4.776, 23.236], [2.757, 10.032, 22.75], [3.667, 4.697, 21.152], [9.221, 8.668, 20.902], [4.379, 8.208, 16.747], [7.122, 7.153, 12.909], [2.793, 5.707, 15.087], [8.315, 1.672, 12.082], [3.438, 6.462, 10.754], [2.418, 9.323, 14.798], [1.756, 7.464, 17.433], [6.864, 7.997, 17.751], [10.609, 1.934, 17.061], [3.962, 3.248, 15.095], [5.722, 10.389, 13.399], [7.282, 5.586, 13.863], [6.934, 10.013, 12.47], [5.026, 1.346, 18.386], [5.027, 1.034, 14.045], [6.071, 2.706, 17.519], [9.634, 8.415, 16.881], [0.606, 1.169, 18.878], [6.251, 8.48, 12.398], [1.246, 6.452, 19.869], [4.05, 1.301, 21.093], [9.529, 9.686, 11.923], [4.303, 3.189, 19.098], [7.989, 10.092, 20.449], [0.845, 10.135, 17.578], [9.087, 3.454, 16.562], [0.517, 5.49, 14.145]]}, "run_times": ["melt and quench of 2 cells with the learned potential PET-MAD, 64 runs (172 atoms): 2,895 to 4,950 s each on 4 vCPUs (AMD EPYC, Intel Xeon).", "r²SCAN relaxation, 128 runs (172 atoms): 465 to 4,455 s each on 16 vCPUs (AMD EPYC, Intel Xeon).", "HSE06 single point, 4 runs (172 atoms): 569 to 924 s each on 16 vCPUs (AMD EPYC)."]}